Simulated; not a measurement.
{"material": "amorphous Al₀.₇Ba₀.₃O₁.₃₅ on 4H-SiC", "family": "amorphous insulators on GaN and silicon carbide", "design": {"channel": "4H-SiC", "host": "Al", "guest": "Ba", "share": 0.3, "nitrogen": 0}, "what": "one cell of amorphous Al₀.₇Ba₀.₃O₁.₃₅", "formula": "Al34Ba14O65", "method": "Quenched from the melt with the learned potential PET-MAD, which also gave the vibrations, and relaxed with its cell in r²SCAN (our DFT code). The gap with vibrations is from one snapshot, so its difference from the gap at rest is noisy. A gap is at Γ. It passes over one filled level for every 20 anions, and up to as many empty ones that are spread over fewer than ten atoms. Our DFT code is version 0.2.0, and VASP is version 6.6.1, in our patched build r10. PET-MAD gives forces in two ways, as the gradient of its energy and by a quicker direct prediction, which needn't agree with it. This cell was quenched with the gradient, and the glasses in the method's own check against measurements with the direct forces. The optical permittivity is from r²SCAN in VASP.", "check_against_measurements": {"summary": "Barriers for holes were compared with 18 photoemission values from three groups, mostly of simple oxides on GaN. A change of insulator within one group's values was 0.63 eV off, against 1.03 eV for predicting no change, but among the metal oxides alone it was hardly better than predicting no change. Barriers for electrons failed the same check (1.6 eV off, no better than no change), and oxynitrides, the interface's own dipole and the other properties are unchecked.", "properties": {"barrier for holes": {"bar": "missed, with an error in a change of 0.63 eV, where 0.5 was allowed and predicting no change gives 1.03", "least_change_taken_as_resolved": "0.65 eV"}}, "failed": {"barrier for electrons": "an error in a change of 1.63 eV, against a bar of 0.50 and 1.60 for predicting no change"}}, "known_limit": "Against 12 measured cases on GaN and SiC, ten of this method's conduction edges were within about 0.8 eV, as often high as low. MgO's was about 3 eV too low, and that of an oxide of Al and Ti 1.5 eV too high. So a change in the barrier for electrons between insulators was no better than predicting none.", "caveats": ["By our own rule, a cell is partly crystallised if its cations' strongest Bragg peak is over half a perfect crystal's. Glassy ones have 0.15 to 0.4 of it, and some lie between.", "The hybrid's gaps of these glasses can miss those of real films by about 2 eV either way. Silica's is 9.9 eV against a measured 8.9 (Afanas'ev and Stesmans, 2000), and MgO's barriers on GaN are 2.3 eV for holes and 0.1 for electrons, against a measured 1.2 and 2.8 (Supardan and colleagues, 2019)."], "quench_ps": 13.8, "partly_crystallised": false, "density_g_cm3": 3.683, "optical_permittivity_zz": 2.735, "gap_ev": {"r2scan": 4.137, "hse06": 5.127, "dielectric_dependent_pbe0": 6.936, "dielectric_dependent_pbe0_with_vibrations": 6.548}, "cations": {"Al": {"anions_around": 4.118, "median_bond_angstrom": 1.767}, "Ba": {"anions_around": 5.786, "median_bond_angstrom": 2.768}}, "largest_force_left_ev_angstrom": 0.01, "structure_from_learned_potential": {"lattice_angstrom": [[12.094, 0.0, 0.0], [0.0, 12.094, 0.0], [0.0, 0.0, 12.094]], "sites_fractional": [["O", 0.9869, 0.9441, 0.5884], ["O", 0.2077, 0.0148, 0.7507], ["O", 0.5851, 0.9589, 0.0213], ["O", 0.4287, 0.5376, 0.0269], ["Al", 0.4503, 0.0079, 0.007], ["Al", 0.5754, 0.9197, 0.4179], ["Al", 0.6099, 0.3478, 0.4768], ["Al", 0.4494, 0.2421, 0.6405], ["O", 0.8394, 0.1507, 0.5918], ["Ba", 0.476, 0.7432, 0.7968], ["O", 0.7902, 0.2471, 0.0266], ["Al", 0.6699, 0.868, 0.1027], ["Ba", 0.6414, 0.5746, 0.0489], ["O", 0.5378, 0.5488, 0.836], ["O", 0.5921, 0.3101, 0.9429], ["Ba", 0.6063, 0.2123, 0.1436], ["Al", 0.3772, 0.5172, 0.1561], ["O", 0.9411, 0.8709, 0.3579], ["O", 0.5247, 0.2922, 0.3724], ["Al", 0.7327, 0.3138, 0.9121], ["O", 0.6383, 0.1222, 0.4609], ["Al", 0.9374, 0.538, 0.2302], ["O", 0.0683, 0.0287, 0.9349], ["Al", 0.0245, 0.4361, 0.7777], ["O", 0.1188, 0.7852, 0.5013], ["O", 0.9882, 0.1388, 0.7416], ["Al", 0.2647, 0.3177, 0.7756], ["Ba", 0.057, 0.1171, 0.2796], ["O", 0.006, 0.2072, 0.1038], ["O", 0.19, 0.306, 0.2427], ["O", 0.9166, 0.4436, 0.1146], ["O", 0.4327, 0.1416, 0.5393], ["O", 0.3777, 0.9869, 0.1346], ["Al", 0.7721, 0.3849, 0.3144], ["O", 0.3269, 0.3141, 0.6485], ["O", 0.8583, 0.086, 0.3664], ["O", 0.9001, 0.6702, 0.1855], ["O", 0.4755, 0.5794, 0.2505], ["O", 0.1725, 0.8719, 0.0965], ["Al", 0.7777, 0.165, 0.4539], ["Al", 0.4824, 0.7285, 0.2472], ["Al", 0.3129, 0.8636, 0.0844], ["Ba", 0.1511, 0.7678, 0.2821], ["Ba", 0.7449, 0.6917, 0.3794], ["O", 0.1697, 0.4246, 0.7655], ["O", 0.8475, 0.504, 0.3403], ["O", 0.4238, 0.3821, 0.2072], ["O", 0.7155, 0.9028, 0.4076], ["Al", 0.9111, 0.034, 0.6641], ["O", 0.9931, 0.401, 0.911], ["Al", 0.1137, 0.1014, 0.8189], ["Al", 0.3569, 0.0267, 0.2734], ["Ba", 0.8553, 0.0398, 0.969], ["O", 0.5367, 0.6664, 0.61], ["O", 0.5279, 0.7779, 0.3793], ["O", 0.8361, 0.2766, 0.25], ["O", 0.4413, 0.1485, 0.9911], ["Al", 0.1883, 0.5708, 0.7552], ["Al", 0.8864, 0.2443, 0.7025], ["O", 0.8983, 0.7182, 0.5412], ["Ba", 0.1607, 0.3244, 0.0281], ["Al", 0.4114, 0.5025, 0.8897], ["O", 0.6578, 0.4179, 0.2257], ["Al", 0.3296, 0.3071, 0.2959], ["O", 0.955, 0.8506, 0.0167], ["O", 0.5583, 0.3363, 0.609], ["O", 0.599, 0.7633, 0.1738], ["Al", 0.8212, 0.9525, 0.3214], ["O", 0.3414, 0.7334, 0.4865], ["O", 0.2069, 0.6028, 0.6164], ["O", 0.3543, 0.9019, 0.9372], ["Al", 0.8991, 0.49, 0.9721], ["Al", 0.4974, 0.1488, 0.4101], ["O", 0.0625, 0.5246, 0.3064], ["O", 0.312, 0.5892, 0.8264], ["Al", 0.8926, 0.2907, 0.1205], ["O", 0.7698, 0.4546, 0.9139], ["O", 0.29, 0.8145, 0.694], ["O", 0.237, 0.9777, 0.3312], ["O", 0.7654, 0.9471, 0.184], ["Al", 0.978, 0.8333, 0.4967], ["Al", 0.2322, 0.7388, 0.5785], ["Ba", 0.2776, 0.996, 0.5478], ["Al", 0.4744, 0.2463, 0.8919], ["Al", 0.2439, 0.8899, 0.811], ["Al", 0.0863, 0.893, 0.9842], ["O", 0.5872, 0.4842, 0.4304], ["O", 0.7492, 0.3149, 0.4469], ["O", 0.3605, 0.7644, 0.1776], ["Ba", 0.9365, 0.769, 0.7822], ["Al", 0.534, 0.4446, 0.297], ["O", 0.5172, 0.8991, 0.5531], ["O", 0.486, 0.1797, 0.7649], ["Al", 0.8788, 0.735, 0.0551], ["O", 0.1353, 0.8181, 0.8692], ["O", 0.2365, 0.5235, 0.1688], ["O", 0.4894, 0.0111, 0.343], ["O", 0.3702, 0.1694, 0.3091], ["Al", 0.1822, 0.4505, 0.2804], ["Ba", 0.3859, 0.5036, 0.5475], ["O", 0.2873, 0.4228, 0.3813], ["O", 0.9059, 0.6306, 0.9584], ["O", 0.1893, 0.2195, 0.8444], ["Ba", 0.6758, 0.4961, 0.7053], ["O", 0.0392, 0.5808, 0.7571], ["O", 0.8196, 0.9729, 0.7559], ["Al", 0.4786, 0.7603, 0.5188], ["Ba", 0.636, 0.0528, 0.6739], ["Ba", 0.0075, 0.543, 0.5226], ["O", 0.7708, 0.2533, 0.7868], ["O", 0.7448, 0.7784, 0.0152], ["O", 0.9436, 0.3741, 0.6747], ["O", 0.3729, 0.3583, 0.873]]}, "structure_after_r2scan": {"lattice_angstrom": [[12.025, -0.044, -0.686], [-0.044, 12.073, -0.094], [-0.686, -0.094, 12.089]], "sites_fractional": [["O", 0.975, 0.9375, 0.5994], ["O", 0.206, 0.0076, 0.7478], ["O", 0.5664, 0.9429, 0.0203], ["O", 0.4323, 0.5408, 0.0246], ["Al", 0.4337, 0.9989, 0.007], ["Al", 0.5682, 0.9166, 0.4179], ["Al", 0.6168, 0.3352, 0.4807], ["Al", 0.4466, 0.247, 0.6363], ["O", 0.8281, 0.1471, 0.602], ["Ba", 0.4875, 0.7453, 0.8194], ["O", 0.787, 0.2465, 0.0493], ["Al", 0.6656, 0.863, 0.1048], ["Ba", 0.6498, 0.5569, 0.0571], ["O", 0.542, 0.5431, 0.8428], ["O", 0.591, 0.2958, 0.9479], ["Ba", 0.6098, 0.1931, 0.1447], ["Al", 0.3776, 0.5185, 0.1471], ["O", 0.9282, 0.8745, 0.3633], ["O", 0.4953, 0.3073, 0.3795], ["Al", 0.7294, 0.3015, 0.9222], ["O", 0.6309, 0.1656, 0.4587], ["Al", 0.944, 0.5479, 0.226], ["O", 0.0862, 0.0289, 0.9378], ["Al", 0.022, 0.4394, 0.7792], ["O", 0.1269, 0.8059, 0.5001], ["O", 0.9861, 0.1342, 0.7523], ["Al", 0.2611, 0.3172, 0.7641], ["Ba", 0.0604, 0.1459, 0.2996], ["O", 0.0072, 0.2084, 0.107], ["O", 0.1922, 0.3156, 0.2515], ["O", 0.919, 0.4501, 0.1113], ["O", 0.4265, 0.1464, 0.5309], ["O", 0.3669, 0.9805, 0.1314], ["Al", 0.7868, 0.3892, 0.3222], ["O", 0.3237, 0.3195, 0.642], ["O", 0.8484, 0.0997, 0.3696], ["O", 0.9201, 0.6787, 0.1695], ["O", 0.4897, 0.5752, 0.2482], ["O", 0.167, 0.8506, 0.0878], ["Al", 0.7781, 0.1742, 0.4607], ["Al", 0.4908, 0.7223, 0.2466], ["Al", 0.307, 0.8495, 0.0812], ["Ba", 0.1299, 0.7783, 0.2766], ["Ba", 0.7459, 0.6994, 0.3829], ["O", 0.1599, 0.4194, 0.7451], ["O", 0.8496, 0.5217, 0.3261], ["O", 0.4212, 0.3819, 0.1949], ["O", 0.7088, 0.9207, 0.4108], ["Al", 0.9039, 0.0286, 0.6706], ["O", 0.0089, 0.4144, 0.9161], ["Al", 0.1227, 0.095, 0.8187], ["Al", 0.3453, 0.027, 0.2662], ["Ba", 0.872, 0.0555, 0.9681], ["O", 0.5529, 0.6768, 0.6271], ["O", 0.526, 0.773, 0.3866], ["O", 0.8857, 0.3035, 0.2726], ["O", 0.4329, 0.1392, 0.9854], ["Al", 0.1857, 0.5667, 0.7401], ["Al", 0.8793, 0.2377, 0.7202], ["O", 0.9127, 0.7118, 0.5349], ["Ba", 0.1733, 0.3055, 0.0325], ["Al", 0.4151, 0.4996, 0.8867], ["O", 0.6576, 0.3951, 0.237], ["Al", 0.3437, 0.3176, 0.2973], ["O", 0.9459, 0.8521, 0.9931], ["O", 0.5641, 0.3331, 0.6122], ["O", 0.6088, 0.7626, 0.1881], ["Al", 0.8123, 0.9629, 0.3267], ["O", 0.3452, 0.7319, 0.4978], ["O", 0.1984, 0.5998, 0.6022], ["O", 0.3403, 0.8886, 0.9374], ["Al", 0.9034, 0.4904, 0.9674], ["Al", 0.4837, 0.1558, 0.4052], ["O", 0.0747, 0.536, 0.3072], ["O", 0.3154, 0.5845, 0.8143], ["Al", 0.9034, 0.3003, 0.1328], ["O", 0.7709, 0.439, 0.913], ["O", 0.2937, 0.8072, 0.7012], ["O", 0.23, 0.9828, 0.3256], ["O", 0.7568, 0.9575, 0.1846], ["Al", 0.9822, 0.8345, 0.4994], ["Al", 0.2346, 0.7361, 0.5775], ["Ba", 0.2844, 0.9878, 0.5497], ["Al", 0.4662, 0.2375, 0.8904], ["Al", 0.2359, 0.8801, 0.8077], ["Al", 0.0817, 0.8871, 0.9708], ["O", 0.6046, 0.4784, 0.4392], ["O", 0.7652, 0.3239, 0.4517], ["O", 0.365, 0.7525, 0.1719], ["Ba", 0.9225, 0.7639, 0.7613], ["Al", 0.5381, 0.4409, 0.3012], ["O", 0.5205, 0.9053, 0.5522], ["O", 0.4773, 0.1767, 0.7608], ["Al", 0.8745, 0.737, 0.0377], ["O", 0.1204, 0.8168, 0.8528], ["O", 0.2351, 0.5194, 0.1529], ["O", 0.4825, 0.0136, 0.3454], ["O", 0.3639, 0.171, 0.2915], ["Al", 0.1918, 0.4635, 0.2736], ["Ba", 0.3965, 0.5091, 0.5545], ["O", 0.312, 0.4458, 0.3711], ["O", 0.888, 0.6295, 0.94], ["O", 0.1959, 0.2182, 0.8348], ["Ba", 0.6796, 0.5048, 0.7125], ["O", 0.0387, 0.5807, 0.7469], ["O", 0.816, 0.9681, 0.756], ["Al", 0.486, 0.7625, 0.5278], ["Ba", 0.634, 0.0616, 0.6782], ["Ba", 0.0013, 0.5238, 0.5157], ["O", 0.7765, 0.2261, 0.8109], ["O", 0.7315, 0.7705, 0.0189], ["O", 0.9198, 0.3708, 0.6887], ["O", 0.3735, 0.3563, 0.87]]}, "run_times": ["r²SCAN and HSE06 on the channel's crystal in our DFT code (8 atoms): 8 s on 16 vCPUs (Intel Xeon).", "melt and quench of the insulator on the channel with PET-MAD, 10 runs (281 atoms): 620 to 1,746 s each on 16 vCPUs (AMD EPYC, Intel Xeon).", "r²SCAN relaxation of the stack in our DFT code, 10 runs (377 atoms): 196 to 502 s each on 16 vCPUs (Intel Xeon).", "melt, quench and vibrations of the glass with PET-MAD, on its energy's gradient, 6 runs (113 atoms): 2,256 to 2,807 s each on 4 vCPUs (Intel Xeon).", "r²SCAN relaxation of the glass in our DFT code, 6 runs (113 atoms): 112 to 274 s each on 16 vCPUs (AMD EPYC, Intel Xeon).", "levels of the glass in our DFT code, once with HSE06 and twice with dielectric-dependent PBE0, 6 runs (113 atoms): 179 to 450 s each on 16 vCPUs (AMD EPYC, Intel Xeon)."]}